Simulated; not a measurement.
{"material": "amorphous SiO₂/largely crystalline HfO₂ with an oxide layer of 75% Nb and 25% Li", "family": "dipole layers between amorphous silica and largely crystalline hafnia", "design": {"dopant": "Li", "codopant": "Nb", "share": 75}, "added_cations_1e14_per_cm2": {"Li": 1.81, "Nb": 5.44}, "method": "Learned potentials made this structure. NEP89 quenched the two films, and PET-MAD relaxed them, and then, with every mass set to 25 u, melted the middle of the stack at 5000 K, held it at 3200 K for 4.5 ps, cooled it to 1400 K in 9 ps and then to 100 K, and relaxed it. r²SCAN at 500 eV (PAW, Γ point, dipole correction) then relaxed it for up to 12 steps, towards 0.12 eV/Å. Atoms tagged 0 stayed where the potentials put them, and those tagged 2 moved as one body. The undoped stacks' and crystalline oxides' values were calculated beforehand in the DFT code, with the same PAW files. A threshold shift is the vacuum step of a blank, which is the same stack with a layer of HfO₂, less this stack's.", "check_against_measurements": "This method missed its check: for six elements, differences between mean shifts were 0.32 V off, where 0.25 was allowed and predicting no change gives 0.44. That supports a large change's direction, and not its size. The other quantities are unchecked. No measured shift was compared for Li. No measured shift was compared for Nb.", "limits": "There is no silicon channel, gate metal or fixed charge, and the layer was put at the interface by hand. The potentials have no explicit long-range electrostatics. PET-MAD's energies favour large dipoles more than r²SCAN's do, so it probably exaggerates differences between layers. The slab's free faces can set its gap. The melt's height is fixed by an assumed volume for each oxide, which the added thickness mostly repeats.", "note": "This is one small glass. Its step scatters from glass to glass by 0.6 to 1.2 V, depending on the layer, so only the mean of many is a prediction. A state's shares are as the DFT code divides it among the atoms, and another division would give other shares.", "zero_of_the_shifts": "The blank only adds HfO₂ to HfO₂, which should shift nothing, yet its vacuum step lies 0.26 ± 0.05 V from that of the stack with no layer, for an unknown cause. So the zero of these shifts is unsure by about that much, and those from the blank were mostly more negative than the measured ones.", "threshold_shift_of_all_cells_V": {"mean": -0.38, "standard_error": 0.066, "cells": 128, "mean_from_the_stack_with_no_layer": -0.116}, "r2SCAN": {"vacuum_step_hafnia_less_silica_eV": -0.774, "slab_gap_eV": 3.355, "highest_filled_state_shares": {"Si": 0.01, "O": 0.94, "Hf": 0.01, "Nb": 0.03, "Li": 0.01}, "lowest_empty_state_shares": {"Si": 0.0, "O": 0.29, "Hf": 0.04, "Nb": 0.67, "Li": 0.0}, "threshold_shift_V": -0.467, "largest_force_left_eV_per_angstrom": 0.163, "dopants": {"Li": {"effective_coordination_number": 3.49, "oxygen_bond_angstrom": 2.012, "share_of_its_oxygens_on_Si": 0.29, "share_of_its_oxygens_on_Hf": 0.43}, "Nb": {"effective_coordination_number": 5.2, "oxygen_bond_angstrom": 1.972, "share_of_its_oxygens_on_Si": 0.21, "share_of_its_oxygens_on_Hf": 0.72}}, "Si_O_Si_bridges": 43, "oxygens_on_one_Si": 10, "O_O_bonds": 0}, "structure_from_the_learned_potentials": {"cell_angstrom": [10.5, 10.5, 29.0], "elements": "Si Si O O O O Si Si O Si Si Si O O Si O O O O O Si Si Si O Si Si O O Si Si O Si O O O O O Si Si O O O O O O O O O O O Si O Si O O O Si O O O Si O O O O O O O O Si Si O O O O O Hf Hf Hf O O O Hf O O O O O Hf O Hf O Hf O O O O Hf O O Hf O Hf Hf Hf O O Hf Hf O Hf O O O O O Hf O O O O O Hf Hf Hf O Hf O Hf O O O O O O Hf O O O O O Hf O Hf O O Nb O O O Nb O O O O Nb O Nb O Nb O O Li O O Nb O Li", "tags": "111011101000100000101010100111110001000011100110010010100101111001100101112111111212122221212121122212221112112222121112212121122211112222221121111111111111111111111111", "positions_angstrom": [[1.41, 1.6, 11.406], [8.025, 1.126, 9.199], [1.846, 5.644, 9.523], [2.651, 1.291, 7.196], [3.466, 9.091, 11.123], [8.725, 9.221, 12.153], [4.582, 8.306, 11.943], [8.625, 1.405, 6.086], [4.223, 8.31, 13.486], [2.862, 2.906, 7.126], [1.826, 6.92, 8.479], [10.411, 3.842, 6.036], [4.708, 6.828, 11.224], [6.499, 3.457, 7.359], [7.624, 4.631, 7.404], [4.256, 3.054, 6.205], [7.015, 5.874, 6.58], [8.949, 10.359, 5.664], [0.947, 7.968, 14.525], [7.37, 8.236, 5.538], [9.103, 0.322, 12.1], [3.783, 0.12, 7.233], [2.408, 4.16, 9.919], [3.461, 9.398, 6.202], [7.463, 8.299, 11.706], [7.291, 8.768, 8.744], [8.755, 1.414, 7.729], [10.367, 5.344, 15.764], [9.261, 4.508, 12.85], [7.434, 4.025, 10.211], [9.941, 3.211, 13.473], [4.879, 5.239, 11.421], [2.096, 7.242, 5.333], [6.136, 8.044, 7.854], [7.091, 1.838, 5.6], [1.716, 3.99, 14.542], [9.135, 4.276, 6.949], [0.604, 6.722, 5.82], [6.324, 7.329, 6.39], [3.176, 3.6, 8.584], [0.142, 0.869, 12.225], [4.222, 9.023, 15.928], [7.325, 2.476, 9.755], [7.843, 4.937, 8.967], [9.776, 2.42, 5.454], [7.592, 7.966, 10.119], [1.687, 8.364, 9.288], [1.421, 3.504, 6.619], [3.222, 7.095, 7.656], [8.49, 4.28, 11.429], [3.409, 7.758, 6.178], [8.639, 8.682, 7.785], [6.656, 5.862, 13.655], [4.869, 7.239, 5.669], [6.036, 9.069, 11.852], [10.0, 7.893, 5.555], [8.78, 8.806, 6.136], [2.179, 2.142, 12.733], [7.026, 10.352, 8.992], [5.922, 4.514, 10.465], [0.896, 9.442, 15.199], [5.491, 4.964, 12.905], [1.895, 0.442, 10.354], [5.224, 0.85, 7.009], [3.758, 9.966, 8.694], [8.893, 3.928, 17.975], [3.457, 4.445, 11.183], [0.204, 5.249, 5.2], [0.657, 6.54, 7.437], [2.658, 9.587, 9.838], [5.748, 2.313, 6.487], [8.879, 0.734, 10.53], [2.861, 6.079, 13.8], [6.141, 2.404, 20.148], [7.868, 2.436, 23.795], [7.328, 9.956, 16.103], [7.375, 6.042, 18.33], [4.828, 4.161, 19.649], [4.784, 7.693, 19.676], [0.76, 7.636, 18.299], [6.294, 4.148, 18.292], [2.618, 5.941, 23.789], [7.422, 9.469, 18.317], [10.31, 2.439, 23.738], [8.909, 9.407, 19.846], [7.87, 5.935, 23.79], [2.612, 9.44, 23.792], [10.264, 7.692, 21.781], [9.015, 7.688, 23.368], [1.817, 0.146, 14.491], [6.428, 9.436, 22.268], [1.031, 4.223, 18.146], [9.016, 0.685, 23.37], [8.637, 7.744, 18.129], [7.541, 4.183, 21.978], [6.191, 0.712, 18.219], [6.193, 9.419, 20.072], [3.762, 0.687, 23.368], [5.014, 0.686, 21.783], [7.543, 0.684, 21.982], [7.444, 2.382, 18.446], [5.015, 7.685, 21.781], [3.762, 7.689, 23.365], [3.764, 4.188, 23.37], [10.01, 0.704, 19.671], [3.638, 2.39, 19.678], [9.885, 9.943, 15.315], [1.178, 5.941, 22.262], [4.805, 0.672, 19.654], [6.11, 7.694, 18.12], [6.428, 5.935, 22.267], [7.542, 7.687, 21.98], [5.014, 4.186, 21.785], [10.266, 0.687, 21.782], [3.647, 9.488, 19.918], [10.311, 5.94, 23.735], [8.789, 4.142, 15.966], [2.242, 2.039, 16.153], [0.927, 2.522, 20.09], [2.292, 7.692, 21.974], [2.293, 0.69, 21.976], [1.022, 0.716, 18.375], [6.427, 2.433, 22.268], [3.989, 7.182, 15.123], [1.176, 9.441, 22.263], [8.721, 0.659, 18.002], [2.161, 2.451, 18.27], [10.306, 9.441, 23.737], [1.179, 2.44, 22.265], [2.617, 2.44, 23.794], [8.936, 5.938, 19.768], [7.631, 5.588, 16.448], [6.126, 5.972, 20.113], [7.618, 2.36, 16.176], [5.053, 9.436, 23.735], [9.015, 4.185, 23.365], [5.059, 2.436, 23.742], [5.061, 5.94, 23.741], [7.864, 9.436, 23.8], [2.293, 4.189, 21.978], [3.458, 4.285, 18.016], [10.126, 4.163, 19.646], [10.265, 4.186, 21.78], [2.099, 9.353, 18.554], [8.868, 2.414, 19.927], [0.845, 9.357, 20.161], [2.329, 5.844, 18.32], [8.319, 0.852, 13.473], [7.967, 4.85, 13.929], [1.732, 9.389, 16.566], [1.093, 6.034, 14.54], [4.753, 0.952, 15.004], [2.44, 6.256, 16.326], [7.34, 6.955, 12.633], [5.84, 6.507, 14.875], [9.954, 7.667, 19.608], [10.09, 2.066, 15.654], [8.469, 0.752, 15.431], [3.505, 0.541, 17.862], [1.099, 2.296, 14.486], [3.27, 7.639, 18.276], [1.361, 3.005, 10.472], [2.992, 4.059, 13.12], [10.378, 5.695, 13.005], [0.952, 5.911, 20.064], [3.4, 0.292, 15.893], [3.62, 5.877, 19.851], [5.74, 9.745, 14.962]]}, "structure_after_r2SCAN": {"cell_angstrom": [10.5, 10.5, 29.0], "elements": "Si Si O O O O Si Si O Si Si Si O O Si O O O O O Si Si Si O Si Si O O Si Si O Si O O O O O Si Si O O O O O O O O O O O Si O Si O O O Si O O O Si O O O O O O O O Si Si O O O O O Hf Hf Hf O O O Hf O O O O O Hf O Hf O Hf O O O O Hf O O Hf O Hf Hf Hf O O Hf Hf O Hf O O O O O Hf O O O O O Hf Hf Hf O Hf O Hf O O O O O O Hf O O O O O Hf O Hf O O Nb O O O Nb O O O O Nb O Nb O Nb O O Li O O Nb O Li", "tags": "111011101000100000101010100111110001000011100110010010100101111001100101112111111212122221212121122212221112112222121112212121122211112222221121111111111111111111111111", "positions_angstrom": [[1.473, 1.559, 11.239], [7.988, 1.143, 9.169], [1.861, 5.647, 9.515], [2.651, 1.291, 7.196], [3.508, 9.142, 11.109], [8.767, 9.181, 11.948], [4.493, 8.328, 12.074], [8.625, 1.405, 6.086], [3.931, 8.445, 13.572], [2.862, 2.906, 7.126], [1.826, 6.92, 8.479], [10.411, 3.842, 6.036], [4.662, 6.844, 11.386], [6.499, 3.457, 7.359], [7.624, 4.631, 7.404], [4.256, 3.054, 6.205], [7.015, 5.874, 6.58], [8.949, 10.359, 5.664], [0.92, 7.673, 13.906], [7.37, 8.236, 5.538], [9.167, 0.279, 11.972], [3.783, 0.12, 7.233], [2.414, 4.168, 9.916], [3.461, 9.398, 6.202], [7.44, 8.26, 11.71], [7.291, 8.768, 8.744], [8.755, 1.414, 7.729], [10.386, 5.176, 15.348], [9.289, 4.347, 12.595], [7.342, 3.97, 10.133], [9.779, 3.096, 13.481], [4.863, 5.246, 11.466], [2.096, 7.242, 5.333], [6.136, 8.044, 7.854], [7.091, 1.838, 5.6], [1.771, 3.74, 14.182], [9.135, 4.276, 6.949], [0.604, 6.722, 5.82], [6.324, 7.329, 6.39], [3.176, 3.6, 8.584], [0.204, 0.89, 12.133], [4.748, 8.944, 15.873], [7.148, 2.43, 9.663], [7.843, 4.937, 8.967], [9.776, 2.42, 5.454], [7.44, 7.954, 10.119], [1.688, 8.34, 9.294], [1.421, 3.504, 6.619], [3.222, 7.095, 7.656], [8.52, 4.012, 11.23], [3.409, 7.758, 6.178], [8.639, 8.682, 7.785], [6.704, 5.808, 13.613], [4.869, 7.239, 5.669], [6.023, 8.991, 12.109], [10.0, 7.893, 5.555], [8.78, 8.806, 6.136], [2.397, 1.945, 12.486], [7.026, 10.352, 8.992], [5.895, 4.6, 10.429], [1.105, 9.07, 14.667], [5.542, 4.854, 12.89], [1.825, 0.392, 10.18], [5.224, 0.85, 7.009], [3.758, 9.966, 8.694], [8.933, 3.684, 17.514], [3.464, 4.424, 11.172], [0.204, 5.249, 5.2], [0.657, 6.54, 7.437], [2.669, 9.554, 9.815], [5.748, 2.313, 6.487], [8.921, 0.819, 10.455], [3.027, 5.952, 13.667], [6.247, 1.963, 19.601], [7.977, 1.974, 23.231], [7.536, 9.463, 15.662], [7.56, 5.527, 17.827], [4.915, 3.724, 19.113], [4.961, 7.235, 19.094], [1.023, 7.204, 17.805], [6.367, 3.694, 17.763], [2.728, 5.478, 23.224], [7.54, 8.972, 17.772], [10.419, 1.976, 23.174], [9.039, 8.964, 19.279], [7.979, 5.472, 23.226], [2.721, 8.977, 23.228], [10.373, 7.229, 21.217], [9.124, 7.225, 22.804], [1.926, -0.132, 14.062], [6.537, 8.973, 21.703], [1.129, 3.761, 17.611], [9.125, 0.222, 22.806], [8.861, 7.265, 17.569], [7.65, 3.72, 21.414], [6.381, 0.272, 17.714], [6.301, 8.965, 19.52], [3.871, 0.224, 22.804], [5.123, 0.223, 21.219], [7.652, 0.221, 21.418], [7.546, 1.994, 17.931], [5.124, 7.222, 21.217], [3.871, 7.226, 22.801], [3.874, 3.725, 22.805], [10.185, 0.244, 19.088], [3.758, 1.939, 19.218], [10.166, 9.614, 15.079], [1.288, 5.478, 21.698], [4.939, 0.224, 19.088], [6.35, 7.235, 17.621], [6.537, 5.472, 21.702], [7.651, 7.225, 21.416], [5.123, 3.724, 21.221], [10.375, 0.224, 21.218], [3.768, 8.991, 19.316], [10.42, 5.477, 23.171], [8.927, 3.809, 15.419], [2.552, 1.723, 15.649], [1.046, 2.006, 19.505], [2.401, 7.229, 21.409], [2.402, 0.228, 21.412], [1.163, 0.185, 17.722], [6.536, 1.97, 21.704], [3.94, 7.128, 15.22], [1.285, 8.978, 21.698], [8.901, 0.235, 17.418], [2.345, 1.983, 17.767], [10.415, 8.978, 23.173], [1.288, 1.977, 21.7], [2.726, 1.977, 23.229], [9.096, 5.534, 19.315], [7.591, 5.156, 15.918], [6.245, 5.502, 19.555], [7.767, 2.008, 15.786], [5.162, 8.973, 23.171], [9.124, 3.722, 22.801], [5.168, 1.973, 23.177], [5.17, 5.477, 23.177], [7.973, 8.974, 23.236], [2.402, 3.727, 21.414], [3.551, 3.806, 17.531], [10.233, 3.712, 19.103], [10.374, 3.723, 21.215], [2.293, 8.924, 17.955], [9.016, 1.959, 19.346], [0.991, 8.932, 19.577], [2.37, 5.374, 17.84], [8.444, 0.692, 13.372], [8.031, 4.782, 13.625], [2.19, 8.715, 15.849], [1.189, 5.754, 14.118], [4.949, 0.624, 14.35], [2.367, 5.816, 15.964], [7.411, 6.889, 12.569], [5.801, 6.6, 14.687], [10.104, 7.239, 19.055], [10.332, 1.759, 15.458], [8.698, 0.358, 15.287], [3.627, 0.213, 17.354], [1.239, 2.002, 14.229], [3.605, 7.159, 17.504], [1.348, 3.0, 10.398], [3.312, 3.757, 13.099], [10.537, 5.375, 12.54], [1.076, 5.446, 19.506], [3.677, -0.102, 15.28], [3.712, 5.503, 19.299], [6.027, 9.388, 14.472]]}, "run_times": ["melt and quench of 2 cells with the learned potential PET-MAD, 64 runs (168 atoms): 2,368 to 6,025 s each on 4 vCPUs (AMD EPYC, Intel Xeon).", "r²SCAN relaxation, 128 runs (168 atoms): 86 to 1,017 s each on 16 vCPUs (AMD EPYC, Intel Xeon).", "HSE06 single point, 4 runs (168 atoms): 381 to 480 s each on 16 vCPUs (AMD EPYC)."]}